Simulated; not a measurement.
{"formula": "Tl2UBr4F2", "space_group": "C2/m", "property": "band gap", "method": {"name": "HSE06, without phonons or spin–orbit coupling", "program": "dft", "known_error": "We have no test on such magnets, and in our tests on four magnetic dioxides of actinides HSE06 missed the measured gap by 0.3 eV on average."}, "notes": ["The least direct gap is taken within one spin.", "Spin–orbit coupling, which is left out, may narrow this gap.", "In our tests on 202 insulators with thallium, it took 0.15 eV off the gap in the median, and up to 1.0.", "Coordinates of k are in the reciprocal axes of the conventional cell.", "The remaining notes are on the crystal's structure and ground state.", "The ground state's moments on uranium are the spins alone, without the orbital moments that spin–orbit coupling brings. The real moments on uranium, and their order, may be quite different, or they may vanish.", "r²SCAN+U can choose the wrong magnetic order, or give one to a crystal that really has none."], "caution": "The crystal's structure or ground state is in some doubt; see the notes after the results.", "structure": {"cell": {"a": 11.899, "b": 7.986, "c": 5.695, "beta": 96.46}, "sites": [["Tl", "4i", 0.3342, 0, 0.71], ["U", "2a", 0, 0, 0], ["Br", "8j", 0.1156, 0.259, 0.7763], ["F", "4i", 0.1318, 0, 0.2671]], "relaxed_in": "r²SCAN+U (U = 1 eV on uranium)", "starting_structure": "a calculated one from the Alexandria database"}, "values": {"band_gap_eV": 3.44, "gap_type": "indirect", "valence_top_at": "zone-boundary point k = (0, 0, 0.5)", "conduction_bottom_at": "zone-boundary point k = (1, 0, 0)", "least_direct_gap_eV": 3.55, "least_direct_gap_at": "zone-boundary point k = (0, 0, 0.5)", "band_gap_with_spin_orbit_eV": null, "sizes_of_the_largest_moments_within_atomic_spheres_μB": {"U": 1.58}}, "ground_state": {"method": "r²SCAN+U", "program": "dft", "energy_above_hull_meV_per_atom": 45, "band_gap_eV": 2.16, "band_gap_with_spin_orbit_eV": 1.95, "magnetic_order": "ferromagnetic", "kind_of_order_is_decided_in_this_method": false}, "notes_on_the_results": {"notes": ["Both edges belong to the majority spin.", "HSE06 with spin–orbit coupling isn't set up here for magnets. The change that the coupling makes in r²SCAN+U would leave a gap of 3.23 eV, but what it does to this partly filled shell there needn't hold in HSE06.", "The remaining notes are on the crystal's structure and ground state.", "The magnetic order is undecided, since the lowest states are too close to rank with confidence.", "The gap depends on the order: in r²SCAN+U and on the same k-points, another state, with opposed spins and no net moment, has a gap that is 0.06 eV wider."]}, "run_times": {"this_property": ["HSE06 single point with band energies, 2 runs (9 atoms, 36 k-points, bands at 5 k-points, spin-polarised): 2.8 to 4.7 min each on 16 vCPUs (Intel Xeon).", "PBEsol+U single point, 2 runs (9 atoms, 12 k-points, spin-polarised): 11 to 30 s each on 4 vCPUs (Intel Xeon).", "PBEsol+U search for the lowest filling of the orbitals (9 atoms, 12 k-points, spin-polarised, light settings): 2.0 min on 4 vCPUs (Intel Xeon).", "Together these used 2.2 vCPU-hours."]}}